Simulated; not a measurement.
{"material": "amorphous SiO₂/largely crystalline HfO₂ with an oxide layer of 75% Pm and 25% Eu", "family": "dipole layers between amorphous silica and largely crystalline hafnia", "design": {"dopant": "Eu", "codopant": "Pm", "share": 75}, "added_cations_1e14_per_cm2": {"Eu": 1.81, "Pm": 5.44}, "method": "Learned potentials made this structure. NEP89 quenched the two films, and PET-MAD relaxed them, and then, with every mass set to 25 u, melted the middle of the stack at 5000 K, held it at 3200 K for 4.5 ps, cooled it to 1400 K in 9 ps and then to 100 K, and relaxed it. r²SCAN in VASP at 420 eV (PAW, Γ point, dipole correction) then relaxed it for up to 12 steps, towards 0.12 eV/Å. Atoms tagged 0 stayed where the potentials put them, and those tagged 2 moved as one body. A threshold shift is the vacuum step of a blank, which is the same stack with a layer of HfO₂, less this stack's. The learned potential is poor for open 4f shells, so it melted Y in place of Eu, and only the DFT relaxation tells the two apart. There Eu is trivalent, with its 4f electrons held in the core, so their levels are left out of the gap. The learned potential is poor for open 4f shells, so it melted La in place of Pm, and only the DFT relaxation tells the two apart. There Pm is trivalent, with its 4f electrons held in the core, so their levels are left out of the gap. Our DFT code has no PAW file of Eu, Gd or Yb with 4f in the core, so VASP calculated these cells. The undoped ones are our DFT code's.", "check_against_measurements": "This method missed its check: for six elements, differences between mean shifts were 0.32 V off, where 0.25 was allowed and predicting no change gives 0.44. That supports a large change's direction, and not its size. The other quantities are unchecked. No measured shift was compared for Eu. No measured shift was compared for Pm.", "limits": "There is no silicon channel, gate metal or fixed charge, and the layer was put at the interface by hand. The potentials have no explicit long-range electrostatics. PET-MAD's energies favour large dipoles more than r²SCAN's do, so it probably exaggerates differences between layers. The slab's free faces can set its gap. The melt's height is fixed by an assumed volume for each oxide, which the added thickness mostly repeats.", "note": "This is one small glass. Its step scatters from glass to glass by 0.6 to 1.2 V, depending on the layer, so only the mean of many is a prediction. A state's shares are of its weight inside VASP's PAW spheres, and another division would give other shares.", "caution": "Some of these results are doubtful; see the notes after them.", "zero_of_the_shifts": "The blank only adds HfO₂ to HfO₂, which should shift nothing, yet its vacuum step lies 0.26 ± 0.05 V from that of the stack with no layer, for an unknown cause. So the zero of these shifts is unsure by about that much, and those from the blank were mostly more negative than the measured ones.", "threshold_shift_of_all_cells_V": {"mean": -0.5, "standard_error": 0.063, "cells": 128, "mean_from_the_stack_with_no_layer": -0.236}, "r2SCAN": {"vacuum_step_hafnia_less_silica_eV": -0.194, "slab_gap_eV": 3.904, "highest_filled_state_shares": {"Si": 0.01, "O": 0.92, "Hf": 0.02, "Pm": 0.05, "Eu": 0.0}, "lowest_empty_state_shares": {"Si": 0.0, "O": 0.21, "Hf": 0.58, "Pm": 0.19, "Eu": 0.02}, "threshold_shift_V": -0.202, "largest_force_left_eV_per_angstrom": 0.265, "dopants": {"Eu": {"effective_coordination_number": 5.5, "oxygen_bond_angstrom": 2.309, "share_of_its_oxygens_on_Si": 0.25, "share_of_its_oxygens_on_Hf": 0.83}, "Pm": {"effective_coordination_number": 4.95, "oxygen_bond_angstrom": 2.341, "share_of_its_oxygens_on_Si": 0.32, "share_of_its_oxygens_on_Hf": 0.64}}, "Si_O_Si_bridges": 45, "oxygens_on_one_Si": 7, "O_O_bonds": 0}, "structure_from_the_learned_potentials": {"cell_angstrom": [10.5, 10.5, 30.0], "elements": "Si O O Si Si Si Si O O Si Si O Si O O O O O O Si O O Si O O O O Si O Si O Si O O O O O O Si O O O Si O Si O Si Si O Si O Si Si O O Si O O O O O O O Si O Si O O O O O O O O O O Hf O O O O O O Hf Hf O Hf Hf Hf Hf O Hf O O Hf Hf Hf O O O O O O Hf Hf O O O O O O O Hf O O Hf O O O O O Hf O Hf O O O O O O O Hf O Hf O Hf Hf O O O Hf O Hf Hf O O O O O Pm O O Pm Pm O Pm O O Pm O Eu O Pm Eu", "tags": "11100111110010101000110110011010100010101011100001110010100110110111010111121121121111111211121121112122112111212211122121112212122112112111221111111111111111111111", "positions_angstrom": [[9.397, 0.789, 13.305], [4.46, 4.488, 10.546], [3.012, 8.21, 11.332], [3.596, 3.694, 6.474], [5.059, 10.08, 8.294], [7.736, 4.732, 11.984], [1.491, 5.407, 14.02], [10.1, 10.216, 12.24], [10.032, 2.291, 13.041], [1.748, 7.242, 11.381], [6.963, 6.134, 8.062], [6.933, 4.547, 8.352], [9.894, 9.383, 10.852], [4.485, 0.013, 5.084], [6.335, 4.102, 12.5], [4.47, 0.942, 7.598], [7.831, 0.948, 13.156], [0.477, 1.61, 7.741], [4.698, 9.013, 7.146], [1.615, 8.083, 6.933], [4.222, 5.518, 12.953], [10.165, 5.749, 9.224], [4.222, 6.594, 6.427], [0.356, 4.042, 11.272], [8.074, 3.896, 10.599], [10.227, 4.294, 7.083], [6.672, 10.283, 8.461], [4.396, 9.132, 11.424], [4.155, 2.785, 12.52], [5.058, 1.201, 6.081], [7.563, 6.375, 11.743], [3.952, 9.093, 5.683], [10.069, 10.386, 9.595], [4.401, 7.62, 5.146], [2.312, 8.982, 5.724], [0.42, 6.954, 6.861], [2.606, 7.578, 18.044], [8.428, 6.353, 7.359], [4.43, 3.253, 9.481], [5.656, 6.439, 7.17], [0.488, 8.181, 10.984], [4.059, 3.789, 8.022], [3.388, 1.681, 11.598], [3.438, 2.102, 10.043], [7.298, 3.292, 9.291], [4.502, 2.638, 5.63], [7.608, 0.792, 7.562], [0.862, 3.185, 7.558], [8.03, 2.126, 8.433], [7.187, 7.673, 10.801], [1.345, 6.605, 12.873], [0.817, 4.888, 9.981], [9.959, 5.845, 7.6], [2.048, 3.235, 6.458], [8.461, 8.661, 10.811], [10.395, 0.1, 7.995], [6.872, 7.09, 9.344], [1.39, 3.783, 8.985], [3.802, 5.15, 5.826], [4.443, 9.637, 9.732], [4.023, 0.234, 11.953], [8.996, 0.065, 7.133], [1.626, 3.857, 13.503], [4.756, 4.28, 12.144], [0.916, 9.347, 7.734], [0.809, 2.97, 12.384], [5.896, 2.58, 9.655], [4.448, 8.762, 13.254], [6.688, 1.162, 6.246], [1.925, 5.975, 10.414], [2.917, 7.122, 7.342], [7.844, 8.901, 14.307], [6.241, 6.136, 22.019], [9.416, 5.355, 19.994], [0.764, 8.398, 20.27], [6.743, 0.351, 24.916], [6.785, 6.924, 17.16], [0.261, 6.424, 18.081], [8.673, 6.127, 23.276], [7.575, 8.545, 18.708], [2.796, 10.125, 18.235], [9.937, 4.087, 22.535], [2.624, 0.822, 14.878], [4.194, 8.982, 17.108], [0.328, 4.376, 18.565], [4.003, 5.278, 20.116], [9.956, 0.959, 18.97], [5.307, 6.877, 20.364], [0.198, 2.502, 21.592], [5.271, 5.927, 23.786], [9.072, 7.647, 21.085], [5.606, 2.454, 21.968], [5.971, 8.448, 16.164], [3.584, 9.519, 23.744], [6.969, 10.048, 19.945], [10.266, 6.008, 21.901], [7.61, 7.705, 22.57], [3.382, 10.291, 20.818], [4.937, 0.246, 16.424], [3.862, 2.427, 17.732], [6.656, 4.929, 24.76], [6.51, 3.072, 20.274], [0.376, 7.628, 23.04], [5.503, 9.97, 23.726], [2.654, 8.638, 19.723], [6.404, 8.495, 21.122], [7.417, 2.794, 22.826], [6.411, 3.598, 17.542], [3.843, 2.455, 20.823], [1.326, 3.868, 20.299], [1.995, 2.59, 22.661], [3.547, 7.66, 21.331], [2.748, 0.662, 22.488], [6.069, 7.998, 23.896], [7.846, 0.848, 18.309], [9.567, 7.87, 18.913], [1.798, 1.747, 11.971], [6.389, 0.383, 22.109], [4.629, 4.214, 22.763], [8.955, 10.257, 20.432], [3.517, 6.659, 24.288], [2.934, 4.243, 21.582], [0.256, 5.404, 15.081], [1.583, 6.8, 16.507], [8.552, 9.385, 23.187], [9.896, 0.919, 22.631], [10.17, 9.614, 18.068], [8.908, 2.514, 24.865], [6.595, 5.869, 19.022], [1.844, 5.753, 22.253], [4.464, 1.405, 23.312], [7.789, 4.119, 19.233], [9.376, 2.703, 19.95], [8.185, 1.043, 23.746], [8.73, 7.437, 16.862], [10.176, 9.38, 21.95], [8.31, 4.17, 23.961], [0.539, 2.231, 17.754], [1.101, 1.05, 20.289], [5.345, 0.625, 19.196], [2.467, 7.786, 23.044], [1.462, 9.717, 22.792], [3.311, 1.231, 19.307], [6.035, 1.595, 17.466], [2.033, 4.658, 17.44], [5.94, 8.499, 11.375], [10.1, 0.396, 14.724], [0.49, 8.09, 15.388], [7.166, 1.527, 15.776], [8.646, 9.828, 16.256], [4.838, 6.203, 16.775], [3.131, 8.237, 15.608], [1.982, 2.51, 15.967], [8.063, 3.68, 15.436], [2.704, 5.752, 15.024], [1.838, 9.527, 14.032], [7.121, 5.853, 15.417], [9.031, 4.103, 17.573], [5.992, 10.41, 14.111], [4.834, 8.282, 18.96], [4.294, 4.614, 18.055], [8.724, 4.7, 13.239], [9.004, 6.978, 14.297], [4.678, 6.863, 14.573]]}, "structure_after_r2SCAN": {"cell_angstrom": [10.5, 10.5, 30.0], "elements": "Si O O Si Si Si Si O O Si Si O Si O O O O O O Si O O Si O O O O Si O Si O Si O O O O O O Si O O O Si O Si O Si Si O Si O Si Si O O Si O O O O O O O Si O Si O O O O O O O O O O Hf O O O O O O Hf Hf O Hf Hf Hf Hf O Hf O O Hf Hf Hf O O O O O O Hf Hf O O O O O O O Hf O O Hf O O O O O Hf O Hf O O O O O O O Hf O Hf O Hf Hf O O O Hf O Hf Hf O O O O O Pm O O Pm Pm O Pm O O Pm O Eu O Pm Eu", "tags": "11100111110010101000110110011010100010101011100001110010100110110111010111121121121111111211121121112122112111212211122121112212122112112111221111111111111111111111", "positions_angstrom": [[9.112, 0.902, 13.074], [4.501, 4.54, 10.503], [2.95, 8.318, 11.394], [3.596, 3.694, 6.474], [5.059, 10.08, 8.294], [7.669, 4.83, 12.006], [1.25, 5.57, 13.966], [9.986, 10.238, 12.206], [9.788, 2.344, 12.675], [1.704, 7.332, 11.318], [6.963, 6.134, 8.062], [6.933, 4.547, 8.352], [9.832, 9.414, 10.801], [4.485, 0.013, 5.084], [6.249, 4.256, 12.564], [4.47, 0.942, 7.598], [7.572, 0.978, 12.763], [0.477, 1.61, 7.741], [4.698, 9.013, 7.146], [1.615, 8.083, 6.933], [4.033, 5.617, 12.846], [10.173, 5.773, 9.213], [4.222, 6.594, 6.427], [0.41, 4.195, 11.27], [7.994, 3.949, 10.642], [10.227, 4.294, 7.083], [6.672, 10.283, 8.461], [4.351, 9.233, 11.402], [4.067, 2.906, 12.527], [5.058, 1.201, 6.081], [7.508, 6.464, 11.747], [3.952, 9.093, 5.683], [10.036, 10.443, 9.579], [4.401, 7.62, 5.146], [2.312, 8.982, 5.724], [0.42, 6.954, 6.861], [2.312, 8.094, 17.824], [8.428, 6.353, 7.359], [4.43, 3.274, 9.48], [5.656, 6.439, 7.17], [0.456, 8.257, 10.857], [4.059, 3.789, 8.022], [3.306, 1.791, 11.61], [3.368, 2.197, 10.055], [7.284, 3.293, 9.306], [4.502, 2.638, 5.63], [7.608, 0.792, 7.562], [0.862, 3.185, 7.558], [8.03, 2.126, 8.433], [7.13, 7.723, 10.762], [1.167, 6.663, 12.742], [0.874, 4.961, 9.941], [9.959, 5.845, 7.6], [2.048, 3.235, 6.458], [8.399, 8.711, 10.755], [10.395, 0.1, 7.995], [6.872, 7.096, 9.319], [1.39, 3.783, 8.985], [3.802, 5.15, 5.826], [4.363, 9.719, 9.711], [3.965, 0.36, 11.922], [8.996, 0.065, 7.133], [1.306, 3.94, 13.615], [4.682, 4.387, 12.119], [0.916, 9.347, 7.734], [0.668, 3.051, 12.363], [5.878, 2.566, 9.645], [4.539, 8.958, 13.15], [6.688, 1.162, 6.246], [1.964, 6.093, 10.315], [2.917, 7.122, 7.342], [7.662, 9.156, 14.212], [5.884, 6.687, 21.773], [9.071, 5.899, 19.742], [0.454, 8.888, 20.035], [6.396, 0.887, 24.654], [6.491, 7.418, 17.015], [0.024, 6.88, 17.88], [8.326, 6.663, 23.014], [7.316, 8.98, 18.489], [2.557, 10.629, 18.01], [9.59, 4.623, 22.273], [2.12, 1.064, 15.028], [3.86, 9.422, 16.819], [0.035, 4.849, 18.339], [3.646, 5.846, 19.963], [9.681, 1.431, 18.716], [4.956, 7.418, 20.132], [-0.153, 3.024, 21.342], [4.924, 6.464, 23.524], [8.744, 8.175, 20.848], [5.258, 3.013, 21.734], [5.721, 8.93, 16.01], [3.237, 10.055, 23.482], [6.712, 10.511, 19.684], [9.922, 6.545, 21.674], [7.263, 8.242, 22.308], [3.07, 10.822, 20.574], [4.69, 0.66, 16.12], [3.65, 2.84, 17.41], [6.308, 5.465, 24.498], [6.133, 3.656, 20.029], [0.028, 8.164, 22.778], [5.156, 10.506, 23.464], [2.332, 9.17, 19.472], [6.083, 9.018, 20.861], [7.07, 3.33, 22.565], [6.191, 3.98, 17.274], [3.503, 3.001, 20.538], [0.963, 4.384, 20.09], [1.648, 3.126, 22.399], [3.22, 8.22, 21.089], [2.4, 1.198, 22.227], [5.722, 8.534, 23.634], [7.584, 1.231, 17.98], [9.312, 8.295, 18.7], [1.725, 1.852, 12.028], [6.042, 0.919, 21.847], [4.282, 4.75, 22.501], [8.63, 10.784, 20.182], [3.17, 7.195, 24.026], [2.571, 4.77, 21.355], [0.039, 5.716, 15.042], [1.386, 7.146, 16.323], [8.205, 9.921, 22.926], [9.549, 1.455, 22.369], [9.884, 10.07, 17.849], [8.561, 3.05, 24.604], [6.234, 6.327, 18.821], [1.497, 6.289, 21.992], [4.117, 1.941, 23.051], [7.504, 4.616, 19.014], [9.039, 3.202, 19.672], [7.838, 1.579, 23.485], [8.454, 7.838, 16.689], [9.84, 9.928, 21.704], [7.962, 4.706, 23.699], [0.234, 2.734, 17.525], [0.668, 1.503, 20.121], [5.156, 1.144, 18.93], [2.12, 8.322, 22.782], [1.115, 10.253, 22.53], [3.249, 1.681, 19.045], [5.82, 1.991, 17.105], [1.793, 5.105, 17.341], [5.846, 8.512, 11.238], [9.731, 0.627, 14.558], [0.194, 8.367, 15.234], [6.972, 1.928, 15.463], [8.36, 10.176, 16.122], [4.553, 6.698, 16.661], [2.836, 8.55, 15.346], [1.801, 2.942, 15.911], [7.765, 4.112, 15.37], [2.501, 5.939, 14.921], [1.359, 9.898, 14.03], [6.823, 6.268, 15.286], [8.73, 4.623, 17.358], [5.864, 10.611, 13.961], [4.542, 8.811, 18.706], [4.103, 5.031, 17.956], [8.632, 4.842, 13.291], [8.767, 7.257, 14.343], [4.526, 7.092, 14.39]]}, "notes_on_the_results": {"known_limit": "Where our DFT code holds a lanthanide's 4f shell in the core, it uses pslibrary's PAW files with an added f projector. That projector was set by agreement with VASP, so a repeat in VASP isn't wholly independent. "}, "run_times": ["melt and quench of 2 cells with the learned potential PET-MAD, 64 runs (164 atoms): 1,916 to 7,999 s each on 4 vCPUs (AMD EPYC, Intel Xeon).", "r²SCAN relaxation in VASP, 128 runs (164 atoms): 861 to 7,116 s each on 16 vCPUs (AMD EPYC, Intel Xeon).", "HSE06 single point in VASP, 4 runs (164 atoms): 1,146 to 2,007 s each on 16 vCPUs (AMD EPYC)."]}